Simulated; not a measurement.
{"title": "The residual resistivity of NiAl (CsCl type) with O between the sites, 6.1 for each 100 of all its sites", "composition, at.%": {"Ni": 47.1, "Al": 47.1, "O": 5.8}, "the perfect crystal": "NiAl (CsCl type), Pm-3m (221)", "series": ["The residual resistivity of NiAl (CsCl type) with O between the sites", "The residual resistivity of NiAl (CsCl type) with defects, about 6 for each 100 of all the crystal's sites", "The residual resistivity of conductors with O between the sites, about 6 for each 100 of all the crystal's sites"], "method": "The Kubo–Greenwood formula, summed by our own script on the levels and velocities of plane-wave PAW DFT in VASP 6.6.1, in r²SCAN, PBEsol and LDA, all on structures that PBEsol relaxed at 520 eV on 2×2×2 k-points. Each method has one self-consistent run on each cell, on 8 other inequivalent k-points, at 400 eV, with a Gaussian smearing of 0.1 eV and the PBE PAW datasets O, Al and Ni. These cells have no spin, since PBEsol, begun with parallel moments, had kept none over 0.15 μB by the end of its relaxation, though its iterations can lose weak ones. A periodic cell conducts perfectly by itself, so each one's conductivity, as a mean over directions, was summed with an added scattering rate η of 0.1 to 0.5 eV (a Lorentzian's half width), and fitted to 1/(ρ + aη) + cη. The result is the cells' mean ρ, and the extrapolation is our own. The atoms are at rest, so it leaves out phonons, as well as grain boundaries, surfaces, spin–orbit coupling and localisation beyond the cell.", "structures found by": "Three supercells of different shapes each had 106 Ni and 106 Al sites. In each, 13 O atoms were put at random, but at least 2.45 Å apart, on images of one place. That place is the lowest that the learned potential PET-MAD found for a lone one, by relaxing it from 4 holes and points between neighbours. Each cell was shaken and relaxed on PET-MAD, and PBEsol then relaxed its atoms and its cell. The disorder is frozen in, and wasn't annealed. We didn't calculate whether the crystal would hold so much, or would hold it in this form, so a real film may instead have other defects, clusters or a second phase.", "our tests": "We compared about 680 of our results with about 3 defects for each 100 sites, in PBEsol, with the dilute limit by another method and program, which they needn't match exactly. In hosts with ample carriers, about 530 defects with no spin gave a median of 0.99 times that limit, with four fifths between 0.78 and 1.22 times, and all between 0.3 and 2.5. Another 70 weak scatterers, whose limit is under 5 µΩ·cm, gave 0.8 to 2.3 times, and 34 that were run with spin 0.2 to 1.9. In semimetals and other hosts with few carriers, 46 gave 0.1 to 3.3 times. That leaves out the cases that we call unresolved and ten whose guests lay in another place, and no larger amount was compared. The functionals share these errors, so their spread is no bound on them.", "lab check": "This method narrowly passed its lab check on crystals. r²SCAN (or PBEsol, for three with moments) was off by a factor of 1.32 on average, where our limit for passing is 1.35, against the measured residual resistivities of 21 crystals with 2 to 26% of vacancies or solutes. It gave 0.6 to 1.3 times the measured value, but 3.5 times for one nitride whose perfect crystal is unstable. It put in the right order all ten pairs that differ only in amount, and whose measured values differ by over 20%. None had interstitials or exchanged atoms, and none was of NiAl, TiN, Ru, Mo, Rh or Ir.", "doubts": ["Some of these results are doubtful; see the notes after them."], "results": {"r²SCAN": {"the residual resistivity, in µΩ·cm": 69.4, "the same from each cell alone, µΩ·cm": [67.1, 64.1, 77.0], "the same from η of 0.2 to 0.6 eV, µΩ·cm": 70.7, "the same for the perfect crystal, which should give zero, µΩ·cm": 0.3, "states at the Fermi level, per eV and atom": 0.37, "the perfect crystal's states there": 0.38}, "PBEsol": {"the residual resistivity, in µΩ·cm": 66.7, "the same from each cell alone, µΩ·cm": [64.6, 62.1, 73.3], "the same from η of 0.2 to 0.6 eV, µΩ·cm": 68.0, "the same for the perfect crystal, which should give zero, µΩ·cm": 0.3, "states at the Fermi level, per eV and atom": 0.39, "the perfect crystal's states there": 0.39}, "LDA": {"the residual resistivity, in µΩ·cm": 66.0, "the same from each cell alone, µΩ·cm": [64.1, 61.4, 72.5], "the same from η of 0.2 to 0.6 eV, µΩ·cm": 67.3, "the same for the perfect crystal, which should give zero, µΩ·cm": 0.3, "states at the Fermi level, per eV and atom": 0.38, "the perfect crystal's states there": 0.39}}, "the methods' range, as % of their mean": 5, "the resistivity over the number of defects for each 100 of all the sites, µΩ·cm": {"r²SCAN": 11, "PBEsol": 11, "LDA": 11}, "each element's rough share of the states at the Fermi level within the atoms' spheres, in r²SCAN, %": {"Ni": 90, "Al": 8, "O": 3}, "the relaxed cells, in PBEsol": {"density, g/cm³": 5.87, "the perfect crystal's density, g/cm³": 6.09, "swelling over the perfect crystal with as many sites, % by volume (unsure by 0.5 points or more)": 6.0, "a guest's mean number of host atoms within 1.25 times its distance from the second nearest": {"Al": 2.2, "Ni": 2.0}, "the largest principal strain of any cell against the perfect crystal, at equal volumes, % (unsure by up to 2 points)": 0.5, "rms move of the atoms from their sites, Å": 0.18, "shortest and typical distance from an atom of the first element to the nearest of the second, Å": {"O–O": [2.5, 3.02], "O–Al": [1.76, 1.8], "O–Ni": [1.86, 1.94], "Al–Al": [2.65, 2.8], "Al–Ni": [2.24, 2.4], "Ni–Ni": [2.37, 2.72]}}, "the first cell": {"vectors, Å": [[-0.038, -11.629, 5.832], [2.914, -5.796, -11.646], [14.66, 2.95, 2.908]], "atoms, Å": [["O", 7.31, -8.61, -5.29], ["O", 2.24, -8.76, 4.3], ["O", 1.36, -5.78, -0.81], ["O", 3.78, -5.73, -1.51], ["O", 16.12, -8.57, -0.5], ["O", 9.48, -11.59, -1.47], ["O", 14.62, -10.15, 5.23], ["O", 7.48, -11.54, 1.76], ["O", 5.64, -10.2, 0.33], ["O", 16.05, -5.23, -2.8], ["O", 14.64, -1.39, 3.74], ["O", 7.33, -8.76, 5.28], ["O", 5.89, -7.23, -6.87], ["Al", 4.28, -10.28, -7.44], ["Al", 4.25, -15.96, -4.36], ["Al", 4.31, -13.05, -4.35], ["Al", 4.3, -13.23, -1.45], ["Al", 4.33, -10.24, -4.28], ["Al", 4.47, -10.11, -1.29], ["Al", 4.26, -10.28, 1.54], ["Al", 4.33, -10.18, 4.4], ["Al", 4.15, -7.19, -7.26], ["Al", 4.34, -7.26, -4.38], ["Al", 4.33, -7.4, -1.44], ["Al", 4.54, -7.21, 1.41], ["Al", 4.37, -7.2, 4.36], ["Al", 4.35, -4.33, -7.31], ["Al", 4.45, -4.24, -4.4], ["Al", 4.51, -4.12, -1.39], ["Al", 4.47, -4.35, 1.48], ["Al", 7.33, -10.21, -7.36], ["Al", 4.37, -13.1, 1.43], ["Al", 4.39, -1.42, -1.37], ["Al", 4.43, -1.43, 1.45], ["Al", 7.31, -16.01, -4.34], ["Al", 7.2, -13.01, -4.37], ["Al", 7.34, -13.18, -1.61], ["Al", 7.2, -10.19, -4.41], ["Al", 7.36, -10.03, -1.6], ["Al", 7.18, -9.81, 1.41], ["Al", 7.34, -10.27, 4.27], ["Al", 7.59, -7.16, -7.38], ["Al", 7.4, -7.09, -4.32], ["Al", 7.44, -7.12, -1.58], ["Al", 7.41, -7.15, 1.48], ["Al", 7.37, -7.19, 4.34], ["Al", 10.26, -12.99, -4.36], ["Al", 7.39, -4.32, -7.35], ["Al", 7.41, -4.32, -4.37], ["Al", 7.38, -4.31, -1.49], ["Al", 7.4, -4.32, 1.48], ["Al", 7.4, -4.38, 4.3], ["Al", 7.28, -1.67, -4.4], ["Al", 7.38, -1.46, -1.42], ["Al", 7.39, -1.44, 1.46], ["Al", 10.34, -7.18, -7.37], ["Al", 7.36, -10.14, 7.23], ["Al", 10.33, -13.17, -1.49], ["Al", 10.25, -10.14, -4.4], ["Al", 10.36, -10.01, -1.48], ["Al", 10.27, -10.13, 1.43], ["Al", 10.26, -10.1, 4.39], ["Al", 10.27, -7.21, -4.44], ["Al", 10.28, -7.2, -1.46], ["Al", 10.24, -7.23, 1.41], ["Al", 10.24, -7.26, 4.35], ["Al", 13.23, -13.0, -4.29], ["Al", 10.29, -4.32, -7.33], ["Al", 10.28, -4.29, -4.4], ["Al", 10.27, -4.31, -1.5], ["Al", 10.25, -4.33, 1.44], ["Al", 10.22, -4.36, 4.35], ["Al", 10.29, -1.43, -4.4], ["Al", 10.29, -1.44, -1.44], ["Al", 10.26, -1.43, 1.45], ["Al", 13.13, -7.21, -7.29], ["Al", 10.32, 1.44, 1.5], ["Al", 13.15, -13.02, -1.45], ["Al", 13.14, -10.13, -4.4], ["Al", 13.13, -10.12, -1.48], ["Al", 13.13, -10.15, 1.51], ["Al", 13.04, -10.12, 4.32], ["Al", 13.07, -7.26, -4.49], ["Al", 13.07, -7.26, -1.45], ["Al", 13.08, -7.17, 1.46], ["Al", 13.07, -7.22, 4.32], ["Al", 13.08, -7.19, 7.38], ["Al", 13.17, -4.3, -7.28], ["Al", 13.14, -4.29, -4.39], ["Al", 13.11, -4.33, -1.52], ["Al", 13.07, -4.37, 1.39], ["Al", 13.0, -4.43, 4.41], ["Al", 15.99, -10.15, -4.35], ["Al", 13.15, -1.41, -4.4], ["Al", 13.09, -1.4, -1.51], ["Al", 13.04, -1.49, 1.49], ["Al", 12.99, -1.45, 4.44], ["Al", 13.11, 1.53, 1.47], ["Al", 16.07, -4.29, -7.26], ["Al", 16.03, -13.05, -1.42], ["Al", 16.02, -10.13, -1.45], ["Al", 16.03, -10.14, 1.49], ["Al", 1.51, -13.06, 1.41], ["Al", 16.05, -7.3, -4.45], ["Al", 16.03, -7.08, -1.58], ["Al", 1.38, -10.19, -1.48], ["Al", 1.39, -10.17, 1.47], ["Al", 1.34, -10.29, 4.44], ["Al", 16.01, -4.25, -4.37], ["Al", 16.04, -4.17, -1.34], ["Al", 1.33, -7.43, -1.49], ["Al", 1.37, -7.36, 1.5], ["Al", 4.26, -13.01, -7.25], ["Al", 16.08, -1.4, -4.37], ["Al", 1.34, -4.3, -4.39], ["Al", 1.52, -4.16, -1.55], ["Al", 1.61, -4.28, 1.54], ["Al", 1.48, -1.4, -1.47], ["Al", 4.36, -7.21, -10.16], ["Ni", 14.53, -3.11, 5.84], ["Ni", 17.52, -2.86, -8.71], ["Ni", 2.71, -14.47, -5.7], ["Ni", 2.77, -14.54, -2.89], ["Ni", 2.83, -11.64, -5.93], ["Ni", 3.24, -11.57, -2.63], ["Ni", 2.79, -11.6, -0.02], ["Ni", 2.91, -11.73, 2.95], ["Ni", 2.82, -8.59, -8.62], ["Ni", 3.16, -8.94, -5.88], ["Ni", 2.84, -8.73, -2.83], ["Ni", 2.8, -8.75, 0.0], ["Ni", 3.11, -8.62, 2.59], ["Ni", 2.88, -5.78, -8.71], ["Ni", 2.94, -5.63, -5.79], ["Ni", 2.91, -5.67, -3.24], ["Ni", 2.97, -5.8, 0.34], ["Ni", 2.89, -5.87, 2.87], ["Ni", 2.83, -2.91, -5.82], ["Ni", 3.02, -2.84, -2.92], ["Ni", 2.93, -2.83, 0.02], ["Ni", 2.91, 0.01, 0.02], ["Ni", 5.89, -14.55, -5.52], ["Ni", 5.76, -14.59, -2.95], ["Ni", 5.78, -11.58, -5.94], ["Ni", 5.82, -11.57, -2.82], ["Ni", 5.86, -12.06, -0.23], ["Ni", 5.66, -11.68, 3.1], ["Ni", 5.9, -8.72, -8.78], ["Ni", 5.52, -8.99, -5.88], ["Ni", 5.75, -8.64, -2.84], ["Ni", 6.07, -8.28, -0.17], ["Ni", 5.76, -8.68, 2.98], ["Ni", 5.51, -8.68, 5.9], ["Ni", 5.83, -5.7, -8.87], ["Ni", 5.92, -5.54, -5.76], ["Ni", 5.93, -5.76, -3.04], ["Ni", 6.08, -5.74, 0.03], ["Ni", 5.94, -5.82, 2.95], ["Ni", 5.91, -2.93, -5.95], ["Ni", 5.88, -2.85, -2.86], ["Ni", 5.94, -2.91, 0.08], ["Ni", 5.86, -2.92, 2.89], ["Ni", 5.96, -0.02, 0.01], ["Ni", 8.86, -14.51, -2.98], ["Ni", 8.79, -11.58, -5.84], ["Ni", 8.61, -11.56, -3.23], ["Ni", 8.53, -11.58, 0.14], ["Ni", 9.03, -11.58, 3.03], ["Ni", 9.11, -8.67, -6.05], ["Ni", 8.92, -8.61, -2.85], ["Ni", 8.8, -8.69, -0.05], ["Ni", 8.84, -8.68, 2.77], ["Ni", 9.12, -8.66, 6.0], ["Ni", 8.86, -5.72, -8.82], ["Ni", 8.86, -5.71, -5.87], ["Ni", 8.93, -5.75, -2.96], ["Ni", 8.85, -5.73, -0.04], ["Ni", 8.84, -5.82, 2.91], ["Ni", 8.85, -2.88, -5.88], ["Ni", 8.82, -2.86, -2.93], ["Ni", 8.84, -2.89, 0.0], ["Ni", 8.86, -2.89, 2.89], ["Ni", 8.84, 0.02, -0.01], ["Ni", 11.7, -14.48, -2.96], ["Ni", 11.73, -11.62, -5.82], ["Ni", 11.85, -11.56, -2.97], ["Ni", 11.82, -11.57, 0.05], ["Ni", 11.67, -11.59, 2.89], ["Ni", 11.68, -8.72, -5.89], ["Ni", 11.69, -8.69, -3.0], ["Ni", 11.7, -8.71, 0.04], ["Ni", 11.69, -8.67, 2.9], ["Ni", 11.69, -8.68, 5.85], ["Ni", 11.74, -5.75, -8.77], ["Ni", 11.71, -5.72, -5.87], ["Ni", 11.69, -5.79, -2.97], ["Ni", 11.65, -5.76, -0.03], ["Ni", 11.62, -5.81, 2.88], ["Ni", 11.62, -5.82, 5.83], ["Ni", 11.73, -2.84, -5.84], ["Ni", 11.7, -2.86, -2.94], ["Ni", 11.66, -2.89, -0.05], ["Ni", 11.66, -2.89, 2.94], ["Ni", 11.7, 0.05, 0.01], ["Ni", 11.69, 0.02, 2.96], ["Ni", 14.58, -14.49, -2.83], ["Ni", 14.59, -11.52, -2.85], ["Ni", 14.62, -11.57, 0.01], ["Ni", 14.55, -11.63, 2.8], ["Ni", 14.53, -8.72, -5.85], ["Ni", 14.53, -8.64, -3.03], ["Ni", 14.27, -8.68, 0.1], ["Ni", 14.6, -8.59, 2.79], ["Ni", 14.5, -8.33, 5.89], ["Ni", 14.64, -5.74, -5.82], ["Ni", 14.24, -5.96, -3.0], ["Ni", 14.57, -5.74, -0.02], ["Ni", 14.56, -5.79, 2.92], ["Ni", 14.41, -5.82, 5.8], ["Ni", 14.6, -2.83, -5.8], ["Ni", 14.54, -2.73, -2.96], ["Ni", 14.43, -2.86, -0.15], ["Ni", 14.29, -3.19, 2.99], ["Ni", 14.45, -0.29, 0.16], ["Ni", 14.65, 0.3, 2.75]]}, "notes_on_the_results": {"doubts": ["A relaxation stopped early, with forces of up to 0.13 eV/Å and pressures of up to 0.2 GPa."]}, "run_times": ["relaxations with the learned potential PET-MAD, and not DFT, 5 runs (55 to 225 atoms): 32 to 209 s each on 4 vCPUs (AMD EPYC).", "PBEsol test for moments, in VASP, 4 runs (212 to 225 atoms): 1,815 to 2,740 s each on 32 vCPUs (AMD EPYC, Intel Xeon).", "PBEsol relaxation, in VASP, 10 runs (212 to 225 atoms): 910 to 11,764 s each on 32 vCPUs (AMD EPYC, Intel Xeon).", "r²SCAN single point with optical matrix elements, in VASP, 6 runs (212 to 225 atoms): 2,631 to 4,909 s each on 32 vCPUs (AMD EPYC, Intel Xeon).", "PBEsol single point with optical matrix elements, in VASP, 6 runs (212 to 225 atoms): 1,290 to 3,238 s each on 32 vCPUs (AMD EPYC).", "LDA single point with optical matrix elements, in VASP, 6 runs (212 to 225 atoms): 933 to 2,518 s each on 32 vCPUs (AMD EPYC, Intel Xeon)."]}